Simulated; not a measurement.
{"formula": "TbInO3", "space_group": "P6_3cm", "property": "relaxed structure and ground state", "method": {"name": "RPBE", "program": "our DFT code", "in_general": "The crystal is relaxed with density functional theory in our DFT code, a plane-wave PAW code, using RPBE, a GGA functional, with spin. DFT starts from a learned potential's guess (PET-MAD or PET-OMat) where that lies near the starting structure, and from the starting structure too where the guess goes far. A few collinear magnetic orders are tried wherever a moment survives, and the relaxation keeps the starting symmetry unless such an order lowers it. All this is at 0 K, for perfectly ordered crystals, without zero-point energy, spin–orbit coupling, a Hubbard U or long-range dispersion forces.", "caveats": ["Holding 4f in the core can leave false steps in formation energy against La and Lu, which keep it in the valence. We haven't measured them in RPBE. A frozen 4f shell overstates the lanthanides' contraction. In our r²SCAN tests against measured cells, insulators' volumes were typically 2% too large with Pr or Nd and 1 to 2% too small with Dy to Tm, against 0.5% too large with Y, La or Lu.", "Tb's filled 4f level can really lie above the anions' bands, and narrow the gap greatly. Tb₂O₃'s measured optical gap is 3.8 eV (quoted by Gillen et al., arXiv:1208.0503), while in our test HSE06 gave 5.1 with that shell frozen.", "Our PAW files hold the 4f electrons of Tb in the core, as those of a trivalent ion, so its 4f moments and levels are left out unless a method treats that shell by name."]}, "notes": ["Tb is calculated as trivalent, with its 4f electrons held in the core, so their moment and levels are left out. Its PAW file is pslibrary's, regenerated by Quantum ESPRESSO 7.5's atomic code with an added f projector that was set by agreement with VASP.", "Holding 4f in the core can leave false steps in formation energy against La and Lu, which keep it in the valence. We haven't measured them in RPBE. A frozen 4f shell overstates the lanthanides' contraction. In our r²SCAN tests against measured cells, insulators' volumes were typically 2% too large with Pr or Nd and 1 to 2% too small with Dy to Tm, against 0.5% too large with Y, La or Lu. Tb's filled 4f level can really lie above the anions' bands, and narrow the gap greatly. Tb₂O₃'s measured optical gap is 3.8 eV (quoted by Gillen et al., arXiv:1208.0503), while in our test HSE06 gave 5.1 with that shell frozen."], "values": {"volume_Å3_per_atom": 14.92, "density_g_per_cm3": 7.16, "formation_energy_eV_per_atom": -2.389, "band_gap_eV": 2.04, "least_direct_gap_eV": 2.16, "magnetic_order_without_4f_moments": "none"}, "structure": {"cell": {"a": 6.436, "c": 12.479}, "sites": [["Tb", "2a", 0, 0, 0], ["Tb", "4b", "1/3", "2/3", 0.0363], ["In", "6c", 0.3336, 0, 0.2704], ["O", "2a", 0, 0, 0.3028], ["O", "4b", "1/3", "2/3", 0.2412], ["O", "6c", 0.3064, 0, 0.099], ["O", "6c", 0.3618, 0, 0.4397]], "relaxed_in": "RPBE", "starting_structure": "a measured one from the Crystallography Open Database", "before_relaxation": {"space_group": "P6_3cm", "cell": {"a": 6.309, "c": 12.307}, "sites": [["Tb", "2a", 0, 0, 0], ["Tb", "4b", "1/3", "2/3", 0.0321], ["In", "6c", 0.334, 0, 0.2688], ["O", "2a", 0, 0, 0.3], ["O", "4b", "1/3", "2/3", 0.246], ["O", "6c", 0.317, 0, 0.1001], ["O", "6c", 0.3654, 0, 0.4367]]}}, "measured": ["Measured at an unlisted temperature: a = 6.309 Å and c = 12.307 Å (Min et al., Crystals, 2023; COD 1568586). The relaxed volume is 5.5% larger. In the measured cell, the relaxed fractional coordinates put every atom within 0.08 Å of its measured place."], "notes_on_the_results": {"notes": ["Relaxed TbInO₃: space group P6_3cm, 30 atoms in the primitive cell, 14.92 Å³ per atom, 7.16 g/cm³", "Neighbours: Tb1 and Tb2 have 7 O at 2.33 to 2.56 Å. In has 5 O (1 at 2.12, 1 at 2.15 and 3 at 2.18 Å) [InO₅ trigonal bipyramid]. O1 and O2 have 3 In at 2.18 Å and 1 Tb at 2.46 to 2.56 Å. O3 and O4 have 1 In at 2.12 to 2.15 Å and 3 Tb at 2.33 to 2.45 Å. The shortest Tb–In distance is 3.58 Å, In–In 3.71 Å and Tb–Tb 3.72 Å.", "Formation energy: −2.389 eV per atom, from hcp Tb (space group P6_3/mmc), tetragonal In (space group I4/mmm) and O₂ molecules.", "Magnetism: no moments survive from a start with parallel spins. Tb's 4f moment is left out, since its 4f electrons are held in the core.", "Band gap (RPBE): 2.04 eV, indirect, from a point near k = (0.39, 0, 0) to Γ. The least direct gap is 2.16 eV, at Γ. Here k is in the reciprocal axes of the conventional cell."]}, "run_times": {"this_calculation": ["The learned potential PET-OMat, first guess at the structure, which DFT may not use (30 atoms): 9 s on 4 vCPUs (AMD EPYC).", "Our DFT code, RPBE single point, 2 runs (30 atoms): 23 s (108 k-points) and 35 s (32 k-points, spin-polarised) on 4 vCPUs (AMD EPYC).", "Our DFT code, RPBE relaxation (30 atoms, 32 k-points, 8 steps): 89 s on 4 vCPUs (AMD EPYC).", "Our DFT code, RPBE single point with band energies (30 atoms, 32 k-points, bands at 40 k-points): 24 s on 16 vCPUs (AMD EPYC).", "Our DFT code, RPBE single point with band energies (30 atoms, 32 k-points, bands at 13 k-points): 31 s on 4 vCPUs (AMD EPYC).", "Together these used 19 vCPU-minutes."]}}